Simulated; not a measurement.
{"property": "formation energy and charge levels of a defect in a 2D semiconductor or insulator", "host": "monolayer MoTe₂ (2H)", "formula": "MoTe2", "defect": "Tl on a site of Mo", "symbol": "Tl_Mo", "series": ["Atoms on a site of Mo, in monolayer MoTe₂, with what is put in changing", "Monolayers with Tl on the site of a cation, with the host changing"], "method": "Plane-wave PAW DFT in our DFT code, on a free-standing monolayer that repeats only in its plane, with no symmetry and no vibrations. r²SCAN+rVV10 made 78 rough relaxations in a cell of 36 sites at one k-point, from different sites, remade bonds, random moves and net spins, and from the lowest neutral shapes among 120 relaxations in a learned potential. The search had no starts from the learned potential PET-MAD. In 3,051 other cases its starts gave a neutral form over 0.1 eV (4% of a typical gap) below the other first starts' in 1.0%, and such a form of another defect in 2.4%. That test covered only neutral states. r²SCAN+rVV10 relaxed the lowest few at each charge in the main cell of 108 sites at Γ, and HSE06, which has no dispersion here, relaxed the lowest few of those, and each charge's shape at the next. r²SCAN+rVV10 also tried HSE06's lowest. rev-vdW-DF2 relaxed only r²SCAN+rVV10's lowest, or failing that HSE06's. Each of these three functionals has its own lattice, which is held. Forces were brought under 0.025 eV/Å. The charges from −2 to +2 were tried. The screened hybrid is a single point on HSE06's structure. It is r²SCAN with a share of exact exchange that follows the sheet's calculated screening, from 5% at short range to 100% at long range. Spin–orbit coupling is only in the values that name it, which are single points with any moment along the normal. Each listed charge's lowest state in the main cell was tested by our DFT code's search for lower electronic states. A charged cell is corrected to a lone defect by our own form of the dielectric-slab correction (after Komsa and others, Phys. Rev. X 4, 031044), with r²SCAN+rVV10's static polarisabilities and the far atoms' potentials.", "lab_check_and_known_error": "This kind missed its lab check for levels, sites and ionisation energies, and passed it for the type of doping. The levels were measured by tunnelling in Mo and W dichalcogenides on substrates, while these sheets are free, and are themselves uncertain by 0.1 to 0.35 eV. With spin–orbit shifts added, HSE06's one-electron levels missed 21 measured depths by 0.30 eV on average (14% of the gap, against a mark of 10%), mostly by being shallower, and ordered 87% of clearly different pairs rightly. Its charge transition levels missed 12 by 0.29 eV (15%), the screened hybrid's by 0.27 (14%), and both ordered only 55% rightly. HSE06 had the measured type of doping in 24 of 26 cases, and the site, shape or spin in 10 of 14, some of them measured on thicker crystals, and two hosts' ionisation energies missed by 3% on average. Before doubtful measurements were set aside those were 25 of 29, 10 of 15 and, for three hosts, 6%. No formation energy was checked against a measurement. In r²SCAN+rVV10, and mostly in Mo and W dichalcogenides, a cell about twice as large moved formation energies and levels by 0.02 eV on average (under 1% of the mean energy or gap), though a shallow carrier's can move by 0.2. In that functional VASP repeated 49 formation energies to 0.02 eV on average (0.7% of their mean size), and 99 levels to under 0.01 eV (0.3% of the gap). In 59 cases from across this kind, a search with three times the starts found an HSE06 state that was over 0.1 eV lower (4% of a typical gap) at 10 of 195 charges, by up to 0.85 eV, though at none in a Mo or W dichalcogenide.", "definitions": "A defect counts as named while its guests stay near their sites and no other atom leaves its own by most of a bond. Other defects of the same atoms, such as swaps, weren't searched in full. Charge transition levels are thermodynamic, between the lowest shapes and spins found at each charge, and include the weakly screened energy of charging a sheet in vacuum. Of the band gaps, only the screened hybrid's and G₀W₀'s have that energy too, so a level just beyond another method's edge (a negative depth) can be inside a free sheet's gap. The screened hybrid's depths can be a few tenths of an eV too large, as its gap is mostly wider than G₀W₀'s and lacks spin–orbit coupling. A substrate or a dielectric would narrow the gap, and make donors and acceptors shallower. A carrier spreads over the cell if its mean weight on the outer half of the atoms is over 60% of that on all. A charge that is only such a carrier isn't counted, and a method that doesn't hold a charge has no value for its levels. A defect that is positive at mid-gap acts as a donor, and one that is negative as an acceptor, while a neutral one may still be a deep trap. There two charges are given where a level lies within 0.1 eV, and a neutral defect's spread carrier counts as given up. The screening length is 2π times the in-plane polarisability. One-electron levels are Kohn–Sham eigenvalues above that method's valence band, aligned by the far atoms with no charge correction. They're among the ten bands on either side of the last filled one, less those that spread over the cell. Without spin or spin–orbit coupling each holds two electrons. HSE06's solid reservoirs have r²SCAN+rVV10's cells, which are scaled to its own minimum unless they hold layers, chains or molecules. In a limit that is rich in one of the host's elements, the monolayer sets the other's, and no further compound is considered. A method in which the monolayer is unstable against its elements has no such limits. Heights count from the bent sheet, and nearest atoms are in Å from the defect's middle, with z along the normal. Moments are Hirshfeld's. A small v is a vacancy.", "notes": ["Tl_Mo(+1) has another spin within 0.05 eV in HSE06, so its spin is undecided.", "Tl_Mo(0) has another spin within 0.05 eV in HSE06, so its spin is undecided.", "Tl_Mo(-1) has another spin within 0.05 eV in HSE06, so its spin is undecided.", "Tl_Mo(-1) has opposed moments in HSE06, which favours them, so it may be a broken-symmetry stand-in for the true spin state. Its largest moment is 0.8 μB there, and 0.6 in r²SCAN+rVV10.", "Tl_Mo(-1) ended with other moments in rev-vdW-DF2 than it started with.", "Tl_Mo(-2) has opposed moments in HSE06, which favours them, so it may be a broken-symmetry stand-in for the true spin state. Its largest moment is 0.8 μB there, and 0.6 in r²SCAN+rVV10.", "In HSE06 the level to the charge +2 lies well inside the valence band, and isn't listed.", "In HSE06 the charge +1 is stable over less than 0.15 eV, which is within the method's error.", "In HSE06 the charge -2 is stable over less than 0.15 eV, which is within the method's error."], "host_values": {"lattice_constants_Å": {"HSE06": [3.512], "r²SCAN+rVV10": [3.54], "rev-vdW-DF2": [3.538]}, "bonds_in_HSE06_Å": {"Mo–Te": [2.7]}, "band_gap_eV": {"HSE06": 1.57, "screened hybrid": 1.9, "r²SCAN+rVV10": 1.17, "rev-vdW-DF2": 1.11, "r²SCAN+rVV10 with spin–orbit coupling": 1.04, "G₀W₀ from r²SCAN, on HSE06's structure": 1.67}, "valence_band_from_the_vacuum_eV": {"HSE06": -5.22, "screened hybrid": -5.4, "r²SCAN+rVV10": -5.08, "rev-vdW-DF2": -5.08, "r²SCAN+rVV10 with spin–orbit coupling": -4.95}, "static_screening_length_in_r²SCAN+rVV10_Å": 67.6, "carriers_trapped_by_the_perfect_sheet": {"about": "In the same cells and methods, the sheet with no defect was searched for a pair of holes or of electrons that traps itself, from joined atoms and broken bonds, and in HSE06 for a single carrier, from a few distortions. A positive depth means that they are lower trapped than in the band, and a negative one that the state is metastable. No barrier to trapping was calculated, and none of this was checked against a measurement.", "states": [{"carriers": "an electron", "structure_in_HSE06": "No bond is made or broken. The largest moment is 0.78 μB, on Mo.", "transition": "(0/-1)", "below_the_conduction_band_eV": {"HSE06": -0.06, "screened hybrid": 0.02}}, {"carriers": "two electrons", "structure_in_HSE06": "No bond is made or broken. The largest moment is 0.80 μB, on Mo.", "transition": "(0/-2)", "below_the_conduction_band_eV": {"HSE06": -0.33, "screened hybrid": -0.24}}]}, "formation_energy_eV_per_formula_unit": {"HSE06": -1.0, "r²SCAN+rVV10": -0.66, "rev-vdW-DF2": -0.53}}, "formation_energy_when_neutral_eV": {"from hcp Tl and bcc Mo": {"HSE06": 4.29, "r²SCAN+rVV10": 3.96, "rev-vdW-DF2": 4.13}, "on the two limits": "They are lower bounds, since a guest's own compounds with the host's elements may form first, which can raise them by several eV.", "Mo-rich, with Tl from hcp Tl": {"HSE06": 4.29, "r²SCAN+rVV10": 3.96, "rev-vdW-DF2": 4.13}, "Te-rich, with Tl from hcp Tl": {"HSE06": 3.29, "r²SCAN+rVV10": 3.3, "rev-vdW-DF2": 3.6}}, "charge_with_the_Fermi_level_at_mid_gap": {"HSE06": "0 or -1", "screened hybrid": "0", "r²SCAN+rVV10": "0", "rev-vdW-DF2": "0 or -1"}, "charges_stable_within_the_gap": {"HSE06": [1, 0, -1, -2], "screened hybrid": [1, 0, -1, -2]}, "charge_transition_levels": [{"transition": "(+1/0)", "from_the_vacuum_eV": {"HSE06": -5.14, "screened hybrid": -5.12, "r²SCAN+rVV10": -5.15, "rev-vdW-DF2": -5.15, "r²SCAN+rVV10 with spin–orbit coupling": -5.11}, "above_the_valence_band_eV": {"HSE06": 0.08, "screened hybrid": 0.28, "r²SCAN+rVV10": -0.07, "rev-vdW-DF2": -0.07, "r²SCAN+rVV10 with spin–orbit coupling": -0.17}, "below_the_conduction_band_eV": {"HSE06": 1.49, "screened hybrid": 1.62, "r²SCAN+rVV10": 1.25, "rev-vdW-DF2": 1.18, "r²SCAN+rVV10 with spin–orbit coupling": 1.2}}, {"transition": "(0/-1)", "from_the_vacuum_eV": {"HSE06": -4.34, "screened hybrid": -4.28, "r²SCAN+rVV10": -4.32, "rev-vdW-DF2": -4.45, "r²SCAN+rVV10 with spin–orbit coupling": -4.3}, "above_the_valence_band_eV": {"HSE06": 0.88, "screened hybrid": 1.12, "r²SCAN+rVV10": 0.75, "rev-vdW-DF2": 0.63, "r²SCAN+rVV10 with spin–orbit coupling": 0.64}, "below_the_conduction_band_eV": {"HSE06": 0.69, "screened hybrid": 0.78, "r²SCAN+rVV10": 0.42, "rev-vdW-DF2": 0.47, "r²SCAN+rVV10 with spin–orbit coupling": 0.4}}, {"transition": "(-1/-2)", "from_the_vacuum_eV": {"HSE06": -3.79, "screened hybrid": -3.74, "r²SCAN+rVV10": -3.8, "rev-vdW-DF2": -3.8, "r²SCAN+rVV10 with spin–orbit coupling": -3.78}, "above_the_valence_band_eV": {"HSE06": 1.42, "screened hybrid": 1.66, "r²SCAN+rVV10": 1.27, "rev-vdW-DF2": 1.28, "r²SCAN+rVV10 with spin–orbit coupling": 1.16}, "below_the_conduction_band_eV": {"HSE06": 0.15, "screened hybrid": 0.25, "r²SCAN+rVV10": -0.1, "rev-vdW-DF2": -0.18, "r²SCAN+rVV10 with spin–orbit coupling": -0.13}}], "agreement_of_the_methods": "HSE06, r²SCAN+rVV10 and rev-vdW-DF2 agree on the sign of the formation energy from the elements, and span 0.33 eV, or 8% of the largest. HSE06, screened hybrid, r²SCAN+rVV10 and rev-vdW-DF2 agree on its charge at mid-gap, though a level lies close to there. From the vacuum, the 4 functionals' (+1/0) levels span 0.03 eV, or 2% of HSE06's gap. From the vacuum, the 4 functionals' (0/-1) levels span 0.17 eV, or 11% of HSE06's gap. From the vacuum, the 4 functionals' (-1/-2) levels span 0.06 eV, or 4% of HSE06's gap.", "states": [{"charge": 1, "method": "HSE06", "net_spin_μB": 4, "structure": "One Tl lies 0.16 Å sideways from a site of Mo, with 6 Te at 2.92 (×4) and 2.99 (×2) Å and 2 Mo at 3.57 Å.", "largest_moments_μB": ["Mo 0.56", "Mo 0.56", "Mo 0.50", "Mo 0.49", "Mo 0.43", "Mo 0.43", "Te 0.30"], "Bader_charges_e": ["Tl +0.41"], "one_electron_levels_in_the_gap_eV": {"HSE06": ["0.00: up, filled, 77% on Te, 19% on Mo", "0.95: up, empty, 72% on Mo, 27% on Te", "1.30: up, empty, 50% on Te, 41% on Mo, 9% on Tl", "1.43 (×2): up, empty, 56% on Mo, 42% on Te", "0.13: down, filled, 77% on Te, 18% on Mo", "0.52: down, empty, 80% on Te, 16% on Mo", "0.92: down, empty, 71% on Mo, 24% on Te, 5% on Tl", "1.04 (×2): down, empty, 68% on Mo, 30% on Te"], "r²SCAN+rVV10 with spin–orbit coupling": ["0.13: empty", "0.40: empty", "0.51: empty", "0.55: empty", "0.58: empty", "0.87: empty", "1.01 (×2): empty"]}, "charge_correction_eV": 0.64, "nearest_atoms": ["Tl 0.00 0.00 0.00", "Te 0.00 2.44 -1.73", "Te 0.00 2.44 1.73", "Te 2.05 -0.97 -1.83", "Te 2.05 -0.97 1.83", "Te -2.05 -0.98 1.83", "Te -2.05 -0.98 -1.83", "Mo -1.90 -3.02 0.00", "Mo 1.90 -3.02 0.00", "Mo -1.85 3.42 0.00", "Mo 1.85 3.42 0.00", "Mo -3.75 0.13 0.00", "Mo 3.76 0.13 0.00"], "next_states_found": [{"higher_by_eV": {"HSE06": 0.02}, "net_spin_μB": 2, "structure": "One Tl lies 0.17 Å sideways from a site of Mo, with 6 Te at 2.92 (×4), 2.98 and 3.00 Å and 2 Mo at 3.56 Å. Its moments are opposed (a broken-symmetry state), so this isn't a true gap between multiplets."}, {"higher_by_eV": {"HSE06": 0.08}, "net_spin_μB": 2, "structure": "One Tl lies on a site of Mo, with 6 Te at 2.96 (×5) and 2.97 Å."}]}, {"charge": 0, "method": "HSE06", "net_spin_μB": 3, "structure": "One Tl lies on a site of Mo, with 6 Te at 2.95 Å.", "largest_moments_μB": ["Mo 0.51", "Mo 0.51", "Mo 0.51", "Mo 0.51", "Mo 0.51", "Mo 0.51", "Mo 0.23"], "Bader_charges_e": ["Tl +0.49"], "one_electron_levels_in_the_gap_eV": {"HSE06": ["0.05 (×2): up, filled, 72% on Mo, 28% on Te", "0.17 (×2): up, filled, 78% on Te, 18% on Mo", "0.96: up, empty, 73% on Mo, 27% on Te", "1.43: up, empty, 51% on Te, 41% on Mo, 8% on Tl", "1.49 (×2): up, empty, 58% on Mo, 41% on Te", "0.19 (×2): down, filled, 78% on Te, 18% on Mo", "1.03: down, empty, 72% on Mo, 22% on Te, 6% on Tl", "1.12 (×2): down, empty, 67% on Mo, 31% on Te"], "r²SCAN+rVV10 with spin–orbit coupling": ["0.05 (×4): filled", "0.09: filled", "0.49: empty", "0.60 (×2): empty", "0.62: empty", "0.98: empty"]}, "nearest_atoms": ["Tl 0.00 0.00 0.00", "Te 2.01 -1.16 -1.82", "Te -2.01 -1.16 -1.82", "Te -2.01 -1.16 1.82", "Te 0.00 2.33 -1.82", "Te 2.01 -1.16 1.82", "Te 0.00 2.33 1.82", "Mo 3.73 -0.05 0.00", "Mo -1.91 -3.20 0.00", "Mo 1.91 -3.20 0.00", "Mo 1.82 3.25 0.00", "Mo -3.73 -0.05 0.00", "Mo -1.82 3.25 0.00"], "next_states_found": [{"higher_by_eV": {"HSE06": 0.03}, "net_spin_μB": 1, "structure": "One Tl lies on a site of Mo, with 6 Te at 2.96 Å. Its moments are opposed (a broken-symmetry state), so this isn't a true gap between multiplets."}, {"higher_by_eV": {"HSE06": 0.26}, "net_spin_μB": 5, "structure": "One Tl lies 0.18 Å sideways from a site of Mo, with 6 Te at 2.92 (×4) and 3.00 (×2) Å."}]}, {"charge": -1, "method": "HSE06", "net_spin_μB": 2, "structure": "One Tl lies on a site of Mo, with 6 Te at 2.95 (×4) and 2.96 (×2) Å.", "largest_moments_μB": ["Mo -0.77", "Mo 0.70", "Mo 0.66", "Mo 0.64", "Mo 0.61", "Mo 0.32", "Mo 0.23"], "Bader_charges_e": ["Tl +0.50"], "one_electron_levels_in_the_gap_eV": {"HSE06": ["0.06: up, filled, 72% on Mo, 28% on Te", "0.23 (×2): up, filled, 54% on Te, 43% on Mo", "0.27: up, filled, 79% on Te, 17% on Mo", "1.12: up, empty, 65% on Mo, 33% on Te", "1.47 (×2): up, empty, 51% on Mo, 44% on Te", "0.22 (×2): down, filled, 55% on Te, 42% on Mo", "0.25: down, filled, 79% on Te, 17% on Mo", "1.04: down, empty, 70% on Mo, 25% on Te, 5% on Tl", "1.30: down, empty, 67% on Mo, 31% on Te"], "r²SCAN+rVV10 with spin–orbit coupling": ["0.04: filled", "0.09 (×2): filled", "0.14 (×2): filled", "0.23 (×2): filled", "0.55: empty", "0.73 (×2): empty"]}, "charge_correction_eV": 0.65, "nearest_atoms": ["Tl 0.00 0.00 0.00", "Te 2.02 -1.16 1.81", "Te 0.03 2.31 -1.82", "Te 0.03 2.31 1.82", "Te 2.02 -1.16 -1.82", "Te -2.01 -1.19 -1.82", "Te -2.00 -1.19 1.81", "Mo -1.78 3.24 0.00", "Mo -3.72 -0.08 0.00", "Mo 3.75 -0.07 0.00", "Mo 1.98 -3.20 0.00", "Mo 1.83 3.28 0.00", "Mo -1.96 -3.23 0.00"], "next_states_found": [{"higher_by_eV": {"HSE06": 0.0}, "net_spin_μB": 4, "structure": "One Tl lies on a site of Mo, with 6 Te at 2.96 Å."}, {"higher_by_eV": {"HSE06": 0.02}, "net_spin_μB": 0, "structure": "One Tl lies on a site of Mo, with 6 Te at 2.94 (×4) and 2.96 (×2) Å. Its moments are opposed (a broken-symmetry state), so this isn't a true gap between multiplets."}]}, {"charge": -2, "method": "HSE06", "net_spin_μB": 1, "structure": "One Tl lies on a site of Mo, with 6 Te at 2.92 (×2) and 2.96 (×4) Å.", "largest_moments_μB": ["Mo 0.75", "Mo 0.75", "Mo -0.72", "Mo -0.72", "Mo 0.60", "Mo 0.60", "Mo 0.21"], "Bader_charges_e": ["Tl +0.50"], "one_electron_levels_in_the_gap_eV": {"HSE06": ["0.07: up, filled, 70% on Mo, 29% on Te", "0.25 (×2): up, filled, 70% on Mo, 29% on Te", "0.31: up, filled, 79% on Te, 17% on Mo", "0.34: up, filled, 79% on Te, 17% on Mo", "1.31: up, empty, 57% on Mo, 42% on Te", "1.56: up, empty, 48% on Mo, 46% on Te, 6% on Tl", "0.17: down, filled, 70% on Mo, 30% on Te", "0.27: down, filled, 79% on Te, 17% on Mo", "0.32: down, filled, 79% on Te, 17% on Mo", "0.40: down, filled, 66% on Mo, 31% on Te", "1.36: down, empty, 67% on Mo, 31% on Te", "1.57: down, empty, 49% on Mo, 45% on Te, 6% on Tl"], "r²SCAN+rVV10 with spin–orbit coupling": ["0.05: filled", "0.15 (×2): filled", "0.19 (×4): filled", "0.26: filled", "0.30: filled", "0.80: empty", "0.95: empty"]}, "charge_correction_eV": 2.62, "nearest_atoms": ["Tl 0.00 0.00 0.02", "Te 1.98 -1.14 1.82", "Te 1.97 -1.14 -1.81", "Te -0.03 2.33 -1.80", "Te -2.04 -1.14 -1.80", "Te -2.05 -1.15 1.82", "Te -0.03 2.34 1.82", "Mo 3.72 -0.07 0.00", "Mo 1.92 -3.19 0.00", "Mo 1.77 3.29 0.00", "Mo -1.97 -3.18 0.00", "Mo -3.80 -0.11 0.00", "Mo -1.81 3.34 0.01"], "next_states_found": [{"higher_by_eV": {"HSE06": 0.16}, "net_spin_μB": 3, "structure": "One Tl lies on a site of Mo, with 6 Te at 2.92 (×2), 2.95 (×2) and 2.98 (×2) Å. Its moments are opposed (a broken-symmetry state), so this isn't a true gap between multiplets."}]}], "run_times": ["r²SCAN+rVV10 single point in our DFT code (36 atoms): 14 s on 4 vCPUs (AMD EPYC).", "r²SCAN+rVV10 rough relaxations of the search, up to eight in turn, in our DFT code, 25 runs (36 atoms): 63 to 2,328 s each on 4 vCPUs (AMD EPYC 9755).", "relaxations with a learned potential, and not DFT (36 atoms): 8 s on one shared H100.", "r²SCAN+rVV10 single point in our DFT code, 7 runs (108 atoms): 43 to 319 s each on 16 vCPUs (AMD EPYC, AMD EPYC 9755, Intel Xeon 6975P-C).", "r²SCAN+rVV10 relaxation in our DFT code, 17 runs (108 atoms): 264 to 789 s each on 16 vCPUs (AMD EPYC 9755, Intel Xeon 6975P-C).", "HSE06 single point in our DFT code (108 atoms): 14 s on one H100.", "HSE06 relaxation in our DFT code, 21 runs (108 atoms): 15 to 43 s each on one H100.", "HSE06 search for a lower electronic state in our DFT code, 5 runs (108 atoms): 54 to 90 s each on one H100.", "r²SCAN+rVV10 search for a lower electronic state in our DFT code, 7 runs (108 atoms): 535 to 5,065 s each on 16 vCPUs (AMD EPYC 9755, Intel Xeon 6975P-C).", "screened hybrid single point in our DFT code (108 atoms): 31 s on one H200.", "screened hybrid single point with a search for a lower electronic state in our DFT code, 5 runs (108 atoms): 143 to 171 s each on one H100.", "rev-vdW-DF2 single point in our DFT code (108 atoms): 26 s on 16 vCPUs (AMD EPYC).", "rev-vdW-DF2 relaxation with a search for a lower electronic state in our DFT code, 5 runs (108 atoms): 487 to 588 s each on 16 vCPUs (AMD EPYC 9755).", "r²SCAN+rVV10 spin–orbit single point in our DFT code (108 atoms): 15 s on one H200.", "r²SCAN+rVV10 spin–orbit single point with a search for a lower electronic state in our DFT code, 5 runs (108 atoms): 57 to 75 s each on one H100."]}